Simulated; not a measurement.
{"material": "amorphous SiO₂/largely crystalline HfO₂ with an oxide layer of Ti, at 10.9×10¹⁴ cations/cm²", "family": "thinner and thicker dipole layers between amorphous silica and largely crystalline hafnia", "design": {"dopant": "Ti", "codopant": null, "share": 50, "cations": 12}, "added_cations_1e14_per_cm2": {"Ti": 10.88}, "method": "Learned potentials made this structure. NEP89 quenched the two films, and PET-MAD relaxed them, and then, with every mass set to 25 u, melted the middle of the stack at 5000 K, held it at 3200 K for 4.5 ps, cooled it to 1400 K in 9 ps and then to 100 K, and relaxed it. r²SCAN at 500 eV (PAW, Γ point, dipole correction) then relaxed it for up to 12 steps, towards 0.12 eV/Å. Atoms tagged 0 stayed where the potentials put them, and those tagged 2 moved as one body. The undoped stacks' and crystalline oxides' values were calculated beforehand in the DFT code, with the same PAW files. A threshold shift is the vacuum step of a blank, which is the same stack with a layer of HfO₂, less this stack's. The blank's layer has as many cations as this one. What HSE06 adds to the blank is taken from a blank with eight. No cell was tested for whether bonds still join the silica to the hafnia.", "check_against_measurements": "At this dose the method failed its check. With La, Al and Y, mean shifts from the blank were 0.37 V off, where predicting no shift gives 0.29, though the three came out in the measured order. From the stack with no layer, which wasn't the check's zero, they were 0.20 V off. The measured values were interpolated or scaled from other doses, and the other elements and quantities are unchecked at this one. Measured with Ti alone, in other stacks: about +0.25 V for 1 nm of its oxide (Maeng et al., Applied Physics Letters 96, 082905, 2010).", "limits": "There is no silicon channel, gate metal or fixed charge, and the layer was put at the interface by hand. The potentials have no explicit long-range electrostatics. PET-MAD's energies favour large dipoles more than r²SCAN's do, so it probably exaggerates differences between layers. The slab's free faces can set its gap. The melt's height is fixed by an assumed volume for each oxide, which the added thickness mostly repeats.", "note": "This is one small glass. Its step scatters from glass to glass by 0.6 to 1.2 V, depending on the layer, so only the mean of many is a prediction. A state's shares are as the DFT code divides it among the atoms, and another division would give other shares.", "zero_of_the_shifts": "The blank only adds HfO₂ to HfO₂, which should shift nothing, yet its vacuum step lies 0.41 ± 0.05 V from that of the stack with no layer, for an unknown cause. So the zero of these shifts is unsure by about that much, and those from the blank were mostly more negative than the measured ones. This layer's mean shift is negative from the blank and positive from the stack with no layer, so the calculation doesn't show which way it moves a threshold.", "threshold_shift_of_all_cells_V": {"mean": -0.198, "standard_error": 0.073, "cells": 126, "mean_from_the_stack_with_no_layer": 0.211}, "r2SCAN": {"vacuum_step_hafnia_less_silica_eV": -1.681, "slab_gap_eV": 3.184, "highest_filled_state_shares": {"O": 0.96, "Si": 0.0, "Hf": 0.04, "Ti": 0.0}, "lowest_empty_state_shares": {"O": 0.19, "Si": 0.0, "Hf": 0.02, "Ti": 0.79}, "threshold_shift_V": -0.193, "largest_force_left_eV_per_angstrom": 0.882, "dopants": {"Ti": {"effective_coordination_number": 4.48, "oxygen_bond_angstrom": 1.863, "share_of_its_oxygens_on_Si": 0.24, "share_of_its_oxygens_on_Hf": 0.59}}, "Si_O_Si_bridges": 43, "oxygens_on_one_Si": 10, "O_O_bonds": 0}, "structure_from_the_learned_potentials": {"cell_angstrom": [10.5, 10.5, 30.0], "elements": "O O O O Si O O Si O Si O Si O O O O O Si Si O O Si Si Si O Si O O O Si O O O Si Si O O O Si O Si O O Si O Si O O Si O O O O O Si O O O O O O Si O Si Si O O O Si O O Si O O Hf O O O O O Hf O Hf Hf O O O Hf Hf O Hf Hf O O Hf Hf O O O O O O O O O Hf O O Hf Hf O O O O O O O Hf O O O Hf Hf Hf O Hf Hf O O O Hf O O O Hf O O O Hf O Hf O Hf O O O O O O O O Ti O Ti O O O O O O O O O O O O Ti O Ti Ti Ti O Ti O Ti Ti Ti Ti Ti O", "tags": "111010101100111010101010011111110101000001110000000000011001110011110001112212122212112122222111111122121221212212112121112111222212211221112122111111111111111111111111111111111111", "positions_angstrom": [[5.328, 7.093, 10.245], [7.604, 8.267, 9.71], [9.75, 2.886, 11.908], [5.884, 2.443, 5.561], [0.408, 1.881, 11.428], [0.564, 1.267, 5.476], [7.272, 2.14, 12.423], [8.22, 1.629, 8.361], [8.766, 6.0, 9.377], [3.474, 4.462, 10.741], [4.979, 0.571, 7.327], [3.121, 4.092, 7.744], [5.575, 9.138, 15.149], [0.584, 9.009, 10.062], [10.226, 0.435, 11.648], [8.508, 2.124, 5.322], [9.527, 8.618, 12.315], [9.2, 8.319, 5.939], [1.479, 8.02, 9.105], [8.0, 7.351, 5.333], [5.604, 0.933, 9.915], [5.835, 0.018, 8.58], [6.628, 7.813, 10.974], [1.862, 1.843, 8.839], [3.276, 1.653, 5.693], [4.431, 7.806, 9.105], [8.332, 1.927, 9.927], [3.499, 4.86, 9.153], [9.955, 5.534, 11.563], [0.958, 5.788, 11.063], [7.703, 4.224, 10.975], [1.044, 6.52, 9.596], [7.012, 6.582, 7.61], [8.481, 5.623, 10.927], [3.934, 6.487, 6.231], [2.988, 8.253, 9.66], [9.583, 1.3, 7.558], [5.411, 6.386, 5.537], [4.66, 1.943, 6.511], [0.157, 7.94, 5.289], [6.974, 6.236, 6.008], [1.768, 2.022, 12.289], [3.088, 1.427, 9.788], [8.245, 2.758, 11.307], [1.915, 0.639, 7.747], [9.534, 1.0, 5.955], [1.792, 3.168, 7.876], [2.84, 7.321, 5.372], [8.152, 7.243, 8.57], [7.395, 0.229, 8.173], [2.162, 9.77, 5.486], [4.149, 7.168, 7.673], [7.429, 4.682, 5.69], [3.195, 5.057, 6.456], [1.643, 8.293, 5.869], [6.231, 8.957, 12.028], [1.839, 4.408, 10.991], [9.048, 9.944, 5.688], [7.467, 2.858, 7.603], [7.5, 6.648, 11.696], [4.389, 3.158, 11.039], [7.304, 1.612, 13.955], [4.41, 3.12, 7.6], [1.981, 0.748, 6.102], [4.378, 1.559, 10.749], [0.621, 2.002, 9.832], [5.339, 9.063, 8.769], [4.005, 5.486, 11.872], [7.337, 3.072, 5.995], [9.196, 7.953, 7.542], [1.437, 8.235, 7.466], [0.247, 9.413, 11.6], [0.512, 5.465, 20.662], [0.466, 8.876, 21.008], [2.23, 0.448, 24.283], [0.477, 6.846, 24.707], [8.557, 2.87, 17.865], [2.233, 9.694, 22.698], [8.295, 7.681, 14.588], [5.73, 9.702, 22.695], [9.229, 0.449, 24.281], [5.73, 7.174, 22.896], [5.911, 9.668, 17.056], [5.73, 0.451, 24.279], [5.892, 3.213, 19.01], [5.712, 6.34, 14.889], [5.73, 1.924, 22.889], [7.676, 2.072, 19.515], [7.481, 8.288, 23.179], [7.48, 4.406, 24.652], [5.729, 5.701, 24.284], [0.481, 3.034, 23.181], [3.981, 4.405, 24.655], [1.562, 0.837, 19.862], [9.629, 10.068, 17.284], [9.138, 9.66, 20.577], [2.095, 8.334, 15.439], [9.325, 0.63, 19.109], [9.774, 2.831, 20.336], [4.045, 0.362, 20.481], [0.48, 4.404, 24.652], [9.23, 7.17, 22.886], [7.027, 7.418, 17.228], [7.483, 6.848, 24.706], [7.402, 3.537, 21.006], [7.481, 3.038, 23.178], [2.23, 7.167, 22.893], [1.221, 3.429, 18.559], [3.979, 8.286, 23.183], [5.483, 4.48, 20.521], [7.48, 9.656, 24.654], [0.478, 9.653, 24.649], [5.939, 6.426, 19.96], [2.23, 1.917, 22.891], [7.605, 0.56, 20.995], [3.821, 5.365, 19.648], [3.978, 6.847, 24.711], [4.337, 1.861, 19.129], [9.231, 1.92, 22.891], [7.505, 8.428, 21.011], [6.133, 0.757, 19.059], [9.258, 4.723, 20.654], [3.979, 3.037, 23.18], [1.629, 2.532, 16.317], [3.364, 9.196, 18.47], [1.851, 5.29, 19.248], [2.229, 5.697, 24.284], [5.729, 4.452, 22.697], [3.979, 1.597, 24.707], [3.981, 9.655, 24.656], [2.376, 9.463, 20.308], [7.479, 1.598, 24.704], [9.227, 9.697, 22.696], [4.154, 8.402, 21.017], [5.85, 9.918, 20.62], [9.231, 4.447, 22.695], [0.48, 1.595, 24.71], [8.742, 8.696, 18.818], [2.129, 7.879, 17.39], [8.168, 5.055, 15.896], [9.23, 5.7, 24.278], [0.21, 3.769, 15.878], [0.481, 8.283, 23.178], [2.232, 4.446, 22.699], [1.609, 6.689, 12.249], [3.107, 5.666, 14.763], [10.143, 9.698, 15.152], [3.434, 10.378, 14.262], [5.835, 1.865, 14.597], [0.631, 8.998, 17.9], [4.146, 6.928, 17.39], [1.582, 9.725, 14.491], [3.283, 2.8, 14.866], [7.437, 7.383, 19.079], [8.391, 5.873, 19.338], [7.713, 10.234, 16.766], [2.338, 7.355, 19.581], [7.583, 0.016, 13.829], [8.407, 2.311, 14.899], [0.398, 1.231, 17.245], [1.447, 9.392, 12.71], [4.302, 0.836, 12.212], [5.821, 8.687, 18.956], [4.029, 8.076, 13.127], [1.465, 1.12, 14.798], [4.926, 0.903, 16.967], [7.336, 6.6, 15.635], [1.457, 6.017, 17.503], [8.961, 3.476, 16.189], [4.436, 5.73, 15.972], [3.186, 6.501, 13.114], [5.242, 4.155, 16.421], [4.769, 2.47, 15.986], [4.118, 3.033, 20.893], [8.844, 9.202, 13.907], [4.305, 7.318, 19.358], [5.041, 9.488, 13.462], [2.975, 1.521, 13.541], [0.386, 1.904, 19.089], [3.32, 2.614, 17.485]]}, "structure_after_r2SCAN": {"cell_angstrom": [10.5, 10.5, 30.0], "elements": "O O O O Si O O Si O Si O Si O O O O O Si Si O O Si Si Si O Si O O O Si O O O Si Si O O O Si O Si O O Si O Si O O Si O O O O O Si O O O O O O Si O Si Si O O O Si O O Si O O Hf O O O O O Hf O Hf Hf O O O Hf Hf O Hf Hf O O Hf Hf O O O O O O O O O Hf O O Hf Hf O O O O O O O Hf O O O Hf Hf Hf O Hf Hf O O O Hf O O O Hf O O O Hf O Hf O Hf O O O O O O O O Ti O Ti O O O O O O O O O O O O Ti O Ti Ti Ti O Ti O Ti Ti Ti Ti Ti O", "tags": "111010101100111010101010011111110101000001110000000000011001110011110001112212122212112122222111111122121221212212112121112111222212211221112122111111111111111111111111111111111111", "positions_angstrom": [[5.37, 7.036, 10.199], [7.637, 8.278, 9.698], [9.745, 2.822, 11.933], [5.884, 2.443, 5.561], [0.383, 1.835, 11.4], [0.564, 1.267, 5.476], [7.418, 1.819, 12.462], [8.22, 1.629, 8.361], [8.695, 5.956, 9.389], [3.469, 4.454, 10.711], [4.979, 0.571, 7.327], [3.121, 4.092, 7.744], [5.992, 8.333, 14.926], [0.687, 9.188, 9.873], [10.264, 0.362, 11.654], [8.508, 2.124, 5.322], [9.934, 8.332, 12.072], [9.2, 8.319, 5.939], [1.516, 8.037, 9.083], [8.0, 7.351, 5.333], [5.628, 0.972, 9.89], [5.835, 0.018, 8.58], [6.653, 7.769, 10.913], [1.862, 1.843, 8.839], [3.276, 1.653, 5.693], [4.448, 7.782, 9.104], [8.343, 1.925, 9.927], [3.494, 4.88, 9.132], [9.95, 5.454, 11.546], [0.958, 5.775, 11.102], [7.683, 4.139, 11.128], [0.992, 6.608, 9.684], [7.012, 6.582, 7.61], [8.466, 5.537, 10.938], [3.934, 6.487, 6.231], [3.014, 8.194, 9.687], [9.583, 1.3, 7.558], [5.411, 6.386, 5.537], [4.66, 1.943, 6.511], [0.157, 7.94, 5.289], [6.974, 6.236, 6.008], [1.741, 2.025, 12.238], [3.09, 1.428, 9.753], [8.241, 2.655, 11.356], [1.915, 0.639, 7.747], [9.534, 1.0, 5.955], [1.792, 3.168, 7.876], [2.84, 7.321, 5.372], [8.152, 7.243, 8.57], [7.395, 0.229, 8.173], [2.162, 9.77, 5.486], [4.149, 7.168, 7.673], [7.429, 4.682, 5.69], [3.195, 5.057, 6.456], [1.643, 8.293, 5.869], [6.278, 8.945, 11.933], [1.832, 4.398, 10.941], [9.048, 9.944, 5.688], [7.467, 2.858, 7.603], [7.512, 6.622, 11.67], [4.41, 3.157, 10.98], [7.501, 0.922, 13.825], [4.41, 3.12, 7.6], [1.981, 0.748, 6.102], [4.374, 1.565, 10.696], [0.604, 1.978, 9.813], [5.334, 9.071, 8.818], [4.004, 5.472, 11.827], [7.337, 3.072, 5.995], [9.196, 7.953, 7.542], [1.437, 8.235, 7.466], [0.446, 9.431, 11.446], [0.737, 4.401, 20.224], [0.917, 7.692, 20.477], [2.623, -1.056, 23.83], [0.87, 5.343, 24.254], [9.104, 1.927, 18.118], [2.626, 8.191, 22.246], [8.729, 6.859, 14.274], [6.124, 8.198, 22.242], [9.622, -1.055, 23.828], [6.123, 5.671, 22.443], [6.34, 8.587, 16.877], [6.123, -1.052, 23.827], [6.182, 1.754, 18.568], [6.082, 5.314, 14.544], [6.123, 0.421, 22.437], [7.894, 0.57, 19.04], [7.874, 6.785, 22.726], [7.874, 2.902, 24.199], [6.123, 4.197, 23.831], [0.875, 1.53, 22.728], [4.374, 2.902, 24.203], [2.413, -0.307, 19.205], [10.109, 9.008, 16.993], [9.548, 8.319, 20.19], [2.441, 7.573, 14.971], [9.923, -0.537, 18.975], [10.925, 1.529, 20.487], [4.435, -1.065, 20.304], [0.873, 2.9, 24.199], [9.624, 5.666, 22.433], [7.427, 6.59, 16.78], [7.876, 5.345, 24.253], [7.849, 2.018, 20.518], [7.874, 1.535, 22.725], [2.623, 5.663, 22.44], [1.451, 2.382, 18.25], [4.372, 6.783, 22.73], [5.861, 3.018, 20.065], [7.874, 8.152, 24.201], [0.872, 8.15, 24.197], [6.386, 4.93, 19.389], [2.623, 0.413, 22.438], [7.927, -0.845, 20.533], [4.151, 4.04, 19.374], [4.371, 5.343, 24.258], [4.445, 0.378, 18.778], [9.624, 0.416, 22.438], [7.92, 6.987, 20.558], [6.292, -0.688, 18.71], [9.721, 3.189, 20.103], [4.373, 1.534, 22.728], [1.751, 1.772, 16.138], [3.795, 8.113, 17.948], [2.177, 4.211, 18.915], [2.623, 4.194, 23.832], [6.123, 2.949, 22.244], [4.373, 0.093, 24.254], [4.375, 8.152, 24.203], [2.839, 8.143, 19.85], [7.872, 0.095, 24.252], [9.621, 8.194, 22.243], [4.559, 6.939, 20.571], [6.191, 8.47, 20.256], [9.624, 2.943, 22.242], [0.873, 0.092, 24.257], [9.187, 7.494, 18.407], [2.624, 6.703, 16.846], [8.385, 4.255, 15.937], [9.623, 4.196, 23.825], [0.186, 2.885, 15.742], [0.874, 6.78, 22.725], [2.626, 2.942, 22.247], [1.616, 6.567, 12.364], [3.363, 5.164, 14.61], [10.523, 8.883, 14.916], [3.646, 10.039, 14.334], [5.942, 0.638, 14.235], [1.066, 7.757, 17.357], [4.626, 5.683, 17.049], [1.942, 9.163, 14.232], [3.346, 2.223, 14.711], [7.916, 6.108, 18.689], [8.865, 4.648, 18.977], [8.111, 9.474, 16.823], [2.776, 6.179, 19.047], [8.127, -0.552, 13.639], [8.305, 1.578, 15.053], [0.724, 0.223, 16.999], [1.775, 9.445, 12.42], [4.216, 0.752, 12.082], [6.207, 7.293, 18.621], [4.111, 7.93, 12.962], [1.456, 0.511, 14.531], [5.267, -0.177, 16.69], [7.692, 5.748, 15.24], [1.982, 4.792, 17.052], [9.056, 2.646, 16.292], [4.804, 4.582, 15.548], [3.232, 6.382, 13.183], [5.516, 2.917, 15.995], [4.831, 1.292, 15.694], [4.466, 1.615, 20.472], [9.186, 8.486, 13.706], [4.799, 5.881, 18.954], [5.281, 9.181, 13.512], [2.854, 1.123, 13.307], [0.95, 0.711, 18.926], [3.512, 1.378, 17.167]]}, "run_times": ["melt and quench of 2 cells with the learned potential PET-MAD, 64 runs (180 atoms): 2,387 to 5,662 s each on 4 vCPUs (AMD EPYC, Intel Xeon).", "r²SCAN relaxation, 128 runs (180 atoms): 97 to 650 s each on 16 vCPUs (AMD EPYC, Intel Xeon).", "HSE06 single point, 4 runs (180 atoms): 464 to 600 s each on 16 vCPUs (AMD EPYC)."]}